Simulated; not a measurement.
{"formula": "La2CF2", "space_group": "P-3m1", "property": "dielectric response", "method": {"name": "r²SCAN perturbation theory, at 0 K", "program": "dft", "known_error": "In our tests against measurements, in r²SCAN, electronic permittivities of main-group and closed-shell compounds were typically 4% too high (65 crystals), and static ones over 40 were from 6 to 130% too high, the largest worst (8, mostly measured at room temperature)."}, "notes": ["In our tests on crystals that have gaps under 1.5 eV and no Pb or Bi, the electronic permittivity was up to 40% off.", "The indices and the reflectance, at normal incidence, hold well below the gap and above the vibrations, and the polarisability is by Clausius and Mossotti's relation. A single permittivity is a mean over directions, and the single index and the reflectance follow from the mean electronic permittivity. The principal indices are listed lowest first, and the birefringence is their spread.", "Tensors have x along a and y in the plane of a and b, and a Born tensor is that of the atom at its site's listed position, with a row for each direction of the field.", "The listed frequencies are harmonic, at Γ and transverse, with each degenerate set given once. Stability away from Γ wasn't calculated."], "caution": "Some of these results are doubtful; see the notes after them.", "values": {"static_permittivity": 77.8, "electronic_permittivity": 6.63, "ionic_permittivity": 71.2, "refractive_index": 2.57, "principal_refractive_indices": [2.148, 2.764, 2.764], "birefringence": 0.616, "reflectance_below_the_gap": 0.194, "electronic_polarisability_Å3_per_formula_unit": 14.2, "static_permittivity_tensor": [[108, 0, 0], [0, 108, 0], [0, 0, 18.4]], "electronic_permittivity_tensor": [[7.64, 0, 0], [0, 7.64, 0], [0, 0, 4.61]], "born_charges_e": [{"site": "La", "mean": 3.95, "tensor": [[4.32, 0, 0], [0, 4.32, 0], [0, 0, 3.21]]}, {"site": "C", "mean": -4.24, "tensor": [[-5.35, 0, 0], [0, -5.35, 0], [0, 0, -2.02]]}, {"site": "F", "mean": -1.83, "tensor": [[-1.65, 0, 0], [0, -1.65, 0], [0, 0, -2.2]]}], "infrared_active_frequencies_cm-1": [123, 184, 244, 470], "permittivity_that_each_adds": [65.4, 4.48, 1.23, 0.12], "other_optical_frequencies_cm-1": [91, 189, 268, 290], "highest_polar_longitudinal_frequency_cm-1": 503}, "structure": {"cell": {"a": 3.948, "c": 6.756}, "sites": [["La", "2d", "1/3", "2/3", 0.219], ["C", "1a", 0, 0, 0], ["F", "2d", "1/3", "2/3", 0.6133]], "relaxed_in": "r²SCAN", "starting_structure": "a calculated one from the Open Quantum Materials Database"}, "ground_state": {"method": "r²SCAN", "program": "dft", "energy_above_hull_meV_per_atom": 4, "magnetic_order": "none"}, "notes_on_the_results": {"notes": ["The least direct gap is only 1.04 eV in r²SCAN, whose gaps are usually too narrow, so the electronic permittivity and the figures that grow with it may be too large. In our tests r²SCAN's ε∞ was 7% above measurement in GaAs, but 29% in Cu₂O, whose band edge has d states.", "Of the 71.2 that the ions add to the mean permittivity, 65.4 comes from the vibration at 123 cm⁻¹ (kinetic energy 59% C, 29% F and 13% La). The polar vibrations' mean frequency, weighted by what each adds and taken over inverse squares, is 126 cm⁻¹.", "The lowest optical vibration's kinetic energy is 98% La, and the highest one's 91% C.", "The structure's symmetry forbids piezoelectricity.", "The remaining notes are on the crystal's structure and ground state.", "At its size, the gap in r²SCAN is typically 20 to 40% too narrow, by our tests, and can be under half the real one."]}, "run_times": {"this_property": ["r²SCAN DFPT Γ-point phonons, permittivity and Born charges with their ground state (5 atoms, 288 k-points, further k-points of its own for the field's response): 20 s on 16 vCPUs (Intel Xeon).", "r²SCAN DFPT Γ-point phonons with their ground state (5 atoms, 1,125 k-points): 37 s on 16 vCPUs (Intel Xeon).", "Together these used 15 vCPU-minutes."]}}